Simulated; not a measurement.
{"formula": "Sr3In7Ga2", "space_group": "Cmmm", "property": "Bader charges", "method": {"name": "r²SCAN, with Bader's analysis of the density", "program": "our DFT code", "known_error": "In our tests on over 100 crystals, our DFT code's and VASP's mean charges of an element differed by 0.01 e in the median, and by about 0.3 e at most, in perchlorates, where our DFT code's match a calculation with all the electrons."}, "notes": ["Sites are numbered by element in the order of the structure's list, and are given only where an element's atoms differ by 0.05 e or more.", "A Bader charge is not an oxidation state: in a salt it's usually smaller, and in an alloy it also counts how the atoms share the space.", "Our own script averages the atoms' charges, and gives any maximum of the density on a bond between two like atoms of a non-metal or metalloid to those atoms.", "Electrons between the atoms, as in an electride, count as an atom's unless the density has a maximum there."], "values": {"mean_charges_e": {"Sr": 1.34, "In": -0.41, "Ga": -0.58}, "charges_of_unlike_sites_e": {"Sr1": 1.26, "Sr2": 1.38, "In1": -0.32, "In2": -0.68, "In3": -0.31, "In4": -0.3}, "mean_basin_volumes_Å3": {"Sr": 21.0, "In": 31.3, "Ga": 26.2}}, "structure": {"cell": {"a": 4.763, "b": 29.793, "c": 4.714}, "sites": [["Sr", "2a", 0, 0, 0], ["Sr", "4j", 0, 0.319, 0.5], ["In", "2c", 0.5, 0, 0.5], ["In", "4i", 0, 0.2262, 0], ["In", "4i", 0, 0.4169, 0], ["In", "4j", 0, 0.083, 0.5], ["Ga", "4i", 0, 0.1364, 0]], "relaxed_in": "r²SCAN", "starting_structure": "a calculated one from the Alexandria database"}, "ground_state": {"method": "r²SCAN", "program": "our DFT code", "energy_above_hull_meV_per_atom": 80, "magnetic_order": "none"}, "notes_on_the_results": {"notes": ["The remaining notes are on the crystal's structure and ground state.", "The crystal's relaxation began in space group P2/m with 12 atoms in the primitive cell, and ended within 0.03 Å of the higher symmetry of space group Cmmm."]}, "run_times": {"this_property": ["Our DFT code, r²SCAN single point with Bader charges (12 atoms, 288 k-points): 20 s on 16 vCPUs (AMD EPYC)."]}}